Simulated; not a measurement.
{"material": "amorphous Al₃₄Nb₁₁Te₅₅ oxide", "family": "optical oxide films and glasses", "design": {"base": "Te", "second": "Nb", "second_percent": 11, "third": "Al", "third_percent": 34, "fourth": null, "fourth_percent": 0}, "nominal_atomic_percent": {"Al": 11.79, "Nb": 3.81, "O": 65.34, "Te": 19.06}, "method": "One cell of this glass, which learned potentials quenched from the melt and DFT then relaxed. One cell's values scatter about the glass's. Springs kept the hot anions from pairing. So fast a quench leaves more disorder than a real glass has, and the composition may really crystallise or unmix. VASP then calculated the cells in r²SCAN+rVV10 at one k-point, without spin. A cell counts as relaxed if no force is over 0.15 eV/Å. A learned potential proposes how the ions follow a strain or a field, and directions in which it slides are pinned. That can leave one cell's modulus a fifth too high. The moduli are Voigt's averages, an upper bound. Neighbours are counted within 1.32 times the cation's usual distance to its three nearest anions, and their means are over the cations. The mean bond length averages each kind of bond's median. The formation energy is from the elements' crystals and molecules, whose runs had their own cutoff and k-meshes, with no correction. The electrons' responses are plain r²SCAN's. The spectrum is of independent electrons on a finer mesh, with the empty bands raised by HSE06's shift. Tauc's line is fitted where α is 30,000 to 200,000 per cm, and no gap is given where it ends well below the cells' lowest transitions. The index is at 633 nm, from ε∞ in a finite field, with that spectrum's dispersion.", "check_against_measurements": {"summary": "Against measurements on dense films and bulk glasses of oxides and oxynitrides, this method's mean error, and its root-mean-square error in a change, were: density 1% low and 5% (45 cases); Young's modulus 18% low and 21% (29 cases); index 1% high and 3% (34 cases); dielectric constant κ 3% low and 37% (76 cases); Tauc gap 13% low and 23% (31 cases, and 1 with no value). Over amorphous materials of all sorts, they were 1% high and 2% for 50 bond lengths, and 1% high and 13% for 53 coordination numbers. No formation energy or thermal conductivity was compared.", "properties": {"density": {"bar": "met", "least_change_taken_as_resolved": "12%"}, "Young's modulus": {"bar": "missed, with an error in a change of 21% (23% among films), against a bar of 11% and 64% for predicting no change", "least_change_taken_as_resolved": "26%"}, "refractive index": {"bar": "missed, with an error in a change of 4.1% among films, against a bar of 3.5% and 19% for predicting no change", "least_change_taken_as_resolved": "7%"}, "dielectric constant κ": {"bar": "missed, with an error in a change of 37% (45% among films), against a bar of 15% and 90% for predicting no change", "least_change_taken_as_resolved": "57%"}, "Tauc gap": {"bar": "missed, with an error in a change of 23%, against a bar of 9% and 39% for predicting no change", "least_change_taken_as_resolved": "26%"}, "mean bond length": {"bar": "missed, with an error in a change of 2.7% among films, against a bar of 2% and 22% for predicting no change", "least_change_taken_as_resolved": "4%"}, "mean coordination number": {"bar": "missed, with an error in a change of 13% (15% among films), against a bar of 10% and 69% for predicting no change", "least_change_taken_as_resolved": "17%"}}}, "atoms_in_the_cell": {"Al": 12, "Nb": 4, "O": 68, "Te": 20}, "density_g_per_cm3": 4.66, "youngs_modulus_gpa": 61.67, "mean_coordination": 4.333, "mean_bond_length_angstrom": 1.898, "formation_energy_ev_per_atom": -1.94, "static_dielectric_constant": 14.499, "refractive_index": 1.993, "tauc_gap_ev": 3.85, "bulk_modulus_gpa": 37.726, "shear_modulus_gpa": 25.119, "electronic_dielectric_constant": 3.786, "hse06_gap_between_levels_at_gamma_ev": 3.954, "failures": [], "structure_from_the_learned_potential": {"cubic_cell_side_angstrom": 11.401, "positions_angstrom": {"Al": [[0.673, 8.656, 2.27], [6.09, 4.803, 5.245], [11.16, 7.378, 4.599], [6.955, 7.694, 4.24], [3.303, 11.302, 5.336], [4.409, 3.513, 2.728], [5.99, 0.457, 7.691], [2.398, 8.724, 4.999], [0.018, 7.193, 7.828], [1.209, 10.302, 7.626], [7.24, 1.596, 10.569], [5.578, 0.902, 1.36]], "Nb": [[9.137, 5.019, 5.922], [0.591, 4.146, 9.461], [10.344, 9.204, 9.851], [9.106, 4.074, 11.28]], "O": [[7.101, 0.342, 0.455], [6.093, 6.252, 4.415], [2.29, 8.641, 1.409], [2.293, 9.913, 6.264], [5.968, 1.955, 6.634], [4.201, 1.161, 4.417], [3.399, 7.285, 5.119], [4.485, 2.786, 8.823], [3.142, 8.789, 10.169], [1.808, 10.992, 11.341], [5.872, 7.879, 8.768], [5.993, 11.046, 2.661], [10.512, 8.639, 5.759], [0.357, 7.088, 1.319], [10.352, 3.756, 6.217], [4.649, 11.108, 6.484], [0.391, 8.89, 8.29], [10.072, 1.207, 2.306], [1.792, 0.733, 4.857], [9.646, 3.763, 1.711], [3.385, 6.867, 7.779], [5.309, 4.725, 1.742], [2.726, 1.784, 10.722], [1.08, 8.5, 3.962], [7.022, 1.145, 8.918], [0.148, 0.211, 6.978], [3.88, 0.176, 1.508], [3.029, 6.057, 0.934], [9.464, 4.61, 9.314], [3.017, 4.488, 3.471], [7.739, 5.315, 7.365], [0.841, 5.926, 3.962], [9.843, 6.478, 7.278], [2.382, 11.077, 8.646], [7.446, 3.295, 11.091], [10.507, 1.345, 4.839], [5.151, 10.454, 8.768], [0.426, 3.198, 3.444], [5.181, 4.675, 6.764], [6.911, 10.334, 7.03], [8.798, 10.307, 10.51], [10.921, 11.076, 9.404], [5.36, 1.755, 11.16], [0.056, 2.41, 8.744], [1.009, 7.117, 6.259], [5.191, 3.531, 4.41], [11.23, 4.199, 11.119], [3.366, 9.996, 4.047], [0.206, 10.408, 2.069], [7.646, 7.687, 2.591], [9.75, 6.18, 4.593], [5.763, 8.982, 4.21], [7.688, 4.043, 5.164], [5.526, 7.096, 0.07], [7.807, 8.108, 5.732], [8.627, 10.414, 2.145], [5.745, 5.186, 9.401], [10.321, 8.277, 3.023], [0.332, 9.014, 11.023], [2.36, 4.154, 9.813], [9.195, 8.334, 0.465], [8.563, 5.773, 0.155], [10.394, 7.262, 9.536], [9.245, 1.813, 10.408], [5.726, 2.216, 2.51], [3.284, 2.828, 1.489], [0.731, 5.638, 8.359], [9.053, 9.035, 8.165]], "Te": [[8.933, 9.506, 6.343], [6.076, 3.64, 8.067], [5.958, 1.751, 4.524], [9.956, 1.182, 8.782], [1.386, 4.819, 2.587], [9.945, 2.815, 3.371], [3.371, 10.695, 10.169], [8.656, 6.307, 8.823], [4.737, 6.485, 1.683], [7.726, 9.829, 0.572], [10.173, 10.836, 3.16], [2.641, 6.01, 6.286], [4.759, 9.65, 2.771], [4.62, 6.726, 9.568], [9.304, 7.012, 1.883], [1.715, 7.58, 11.34], [5.28, 9.304, 7.229], [2.223, 1.085, 1.106], [0.618, 1.724, 5.905], [4.069, 3.204, 10.748]]}}, "structure_relaxed_by_dft": {"cubic_cell_side_angstrom": 11.56, "positions_angstrom": {"Al": [[0.504, 8.816, 2.504], [6.109, 4.872, 5.193], [11.357, 7.423, 4.809], [6.903, 7.812, 4.333], [3.614, 11.507, 5.646], [4.569, 3.611, 2.608], [6.271, 0.537, 7.538], [2.453, 9.023, 5.025], [11.531, 7.237, 8.009], [1.212, 10.389, 7.676], [7.281, 1.617, 10.62], [5.652, 0.894, 1.248]], "Nb": [[9.25, 5.003, 6.084], [0.441, 4.21, 9.757], [10.443, 9.377, 9.876], [9.123, 4.185, 11.522]], "O": [[7.169, 0.329, 0.333], [5.976, 6.389, 4.47], [2.077, 8.785, 1.592], [2.4, 10.117, 6.374], [6.435, 1.875, 6.396], [4.812, 0.748, 4.536], [3.356, 7.538, 5.212], [4.452, 2.963, 8.871], [2.874, 8.869, 10.57], [1.852, 11.167, 11.547], [6.199, 7.626, 8.291], [6.097, 11.103, 2.451], [10.604, 8.621, 5.976], [0.094, 7.336, 1.468], [10.297, 3.591, 6.368], [4.7, 11.318, 7.069], [0.376, 8.981, 8.355], [10.188, 1.36, 2.337], [2.434, 1.235, 5.529], [9.489, 3.806, 1.849], [3.349, 6.903, 7.84], [5.467, 4.837, 1.624], [2.861, 1.732, 10.815], [1.026, 8.67, 4.181], [6.979, 1.122, 8.984], [0.195, 0.132, 6.923], [3.934, 0.237, 1.484], [3.303, 6.377, 0.848], [9.625, 4.694, 9.551], [3.194, 4.592, 3.391], [7.874, 5.219, 7.598], [1.02, 6.059, 4.004], [9.94, 6.466, 7.464], [2.242, 11.135, 8.854], [7.525, 3.351, 11.066], [11.346, 1.382, 4.563], [4.713, 9.44, 9.031], [0.568, 3.433, 3.001], [5.257, 4.71, 6.746], [6.96, 10.396, 7.348], [8.886, 10.299, 10.652], [10.951, 11.251, 9.386], [5.435, 1.821, 11.238], [11.512, 2.445, 8.994], [0.922, 7.054, 6.41], [5.328, 3.506, 4.346], [11.22, 4.225, 11.436], [3.429, 10.293, 4.179], [0.109, 10.582, 2.292], [7.738, 7.836, 2.779], [10.103, 6.095, 4.827], [5.825, 9.213, 4.252], [7.775, 4.297, 5.132], [5.832, 7.2, 11.345], [7.836, 8.144, 5.82], [8.804, 10.735, 2.098], [5.71, 5.293, 9.439], [10.377, 8.351, 3.312], [0.208, 9.208, 11.139], [2.182, 4.084, 10.192], [9.272, 8.477, 0.705], [8.591, 5.859, 0.198], [10.457, 7.427, 9.672], [9.257, 1.7, 10.509], [5.753, 2.206, 2.415], [3.384, 2.919, 1.392], [0.652, 5.72, 8.688], [9.157, 9.125, 8.219]], "Te": [[9.022, 9.504, 6.396], [6.08, 3.852, 8.189], [6.306, 1.813, 4.4], [10.017, 1.253, 8.88], [1.606, 5.096, 2.538], [10.311, 3.0, 3.361], [3.292, 10.712, 10.3], [8.772, 6.323, 8.998], [5.057, 6.647, 1.451], [7.857, 9.983, 0.636], [10.235, 11.217, 3.251], [2.652, 6.17, 6.279], [4.772, 9.86, 2.848], [4.825, 7.046, 9.49], [9.421, 7.179, 2.084], [1.542, 7.809, 0.069], [5.386, 9.298, 7.288], [2.315, 1.162, 1.047], [0.768, 1.751, 6.137], [4.096, 3.241, 10.827]]}}, "run_times": ["melt and quench on the learned potential PET-MAD-S 1.6 (with VASP's single points, to correct its pressure), 6 runs (101 to 104 atoms): 7,032 to 11,407 s each on 4 vCPUs (AMD EPYC).", "r²SCAN+rVV10 relaxation in VASP, 6 runs (101 to 104 atoms): 353 to 2,153 s each on 16 vCPUs (AMD EPYC, Intel Xeon).", "r²SCAN response to a field in VASP, 4 runs (101 to 104 atoms): 1,517 to 3,493 s each on 16 vCPUs (AMD EPYC).", "r²SCAN+rVV10 force constants in VASP, 4 runs (101 to 104 atoms): 513 to 910 s each on 16 vCPUs (AMD EPYC, Intel Xeon).", "r²SCAN+rVV10 elastic constants in VASP, 6 runs (101 to 104 atoms): 736 to 1,572 s each on 16 vCPUs (AMD EPYC, Intel Xeon).", "HSE06 levels in VASP, 4 runs (101 to 104 atoms): 252 to 406 s each on 16 vCPUs (AMD EPYC, Intel Xeon).", "r²SCAN optical spectrum in VASP, 4 runs (101 to 104 atoms): 604 to 1,037 s each on 16 vCPUs (AMD EPYC)."]}